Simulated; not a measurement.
{"formula": "CsK2MgBr5", "space_group": "Immm", "property": "band gap", "method": {"name": "HSE06, without phonons or spin–orbit coupling, but for the values that name the coupling", "program": "dft"}, "notes": ["Coordinates of k are in the reciprocal axes of the conventional cell."], "values": {"band_gap_eV": 5.12, "gap_type": "indirect, but nearly direct", "valence_top_at": "zone-boundary point k = (0, 0, 1)", "conduction_bottom_at": "Γ", "least_direct_gap_eV": 5.15, "least_direct_gap_at": "Γ", "band_gap_with_spin_orbit_eV": 5.08}, "structure": {"cell": {"a": 5.181, "b": 7.764, "c": 15.295}, "sites": [["Cs", "2a", 0, 0, 0], ["K", "4j", 0.5, 0, 0.2918], ["Mg", "2c", 0.5, 0.5, 0], ["Br", "2d", 0.5, 0, 0.5], ["Br", "8l", 0, 0.2406, 0.3727]], "relaxed_in": "r²SCAN+rVV10", "starting_structure": "a calculated one from the Alexandria database"}, "ground_state": {"method": "r²SCAN+rVV10", "program": "dft", "energy_above_hull_meV_per_atom": 28, "band_gap_eV": 4.53, "magnetic_order": "none"}, "notes_on_the_results": {"notes": ["The gap with spin–orbit coupling is HSE06's, less the 0.04 eV that the coupling takes from the gap in r²SCAN on this structure."], "on_the_method": {"known_error": "In our tests on ten ionic halides to which it gave 4 to 6 eV, HSE06 was 1.1 to 2.6 eV narrower than the measured band gap."}}, "run_times": {"this_property": ["HSE06 single point with band energies (9 atoms, 16 k-points, bands at 5 k-points): 15 s on 16 vCPUs (Intel Xeon).", "r²SCAN single point, 2 runs (9 atoms): 7 s (45 k-points) and 8 s (135 k-points) on 4 vCPUs (Intel Xeon).", "r²SCAN single point with band energies, 2 runs (9 atoms, 45 k-points): 8 s (bands at 26 k-points) and 10 s (bands at 48 k-points) on 4 vCPUs (Intel Xeon).", "r²SCAN+SOC single point with band energies (9 atoms, 45 k-points, with a search for the band edges over many further k-points): 9 s on 16 vCPUs (AMD EPYC).", "Together these used 8.6 vCPU-minutes.", "Of these, the runs added for a study of the band edges with spin–orbit coupling (methods run: r²SCAN, r²SCAN+SOC) used 4.6 vCPU-minutes.", "A calculation may also rest on runs that weren't added for it."]}}